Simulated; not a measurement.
{"formula": "MgGeO3", "space_group": "Cmcm", "property": "point defect", "of": {"defect": "Sb on Ge's site"}, "method": {"name": "DD-RSH-CAM supercell at one k-point, with the atoms held where r²SCAN left them after a search in PBEsol, and corrected for its size", "program": "VASP 6.6.1, with our DFT code for the band gap and the permittivities, and pydefect 0.10.1 for the correction", "known_error": "Seventeen donors' levels were 0.19 eV from measured ones on average, but the six deeper than 0.1 eV were 0.4 off and the worst 1.7."}, "notes": ["Charges from +1 to −1 were calculated, in a supercell of 120 atoms whose images lie 10.9 Å apart. There, at one mean-value k-point, away from Γ, VASP relaxed eleven defect structures with PBEsol, and then, with r²SCAN, the best at each charge that the defect held. A relaxation stops, often at its first step in the second functional, once it is predicted to gain under 4 meV more in the first or 8 meV in the second, and that gain is counted. One that runs out of steps may have up to 50 meV left. The size correction (after Kumagai and Oba) uses a static permittivity of 11 to 36 by axis.", "VASP then ran DD-RSH-CAM on four of the defect's structures and on the perfect cell, with the atoms held. Those are the states that were stable in r²SCAN or might become so, and the hybrid hasn't tested any other charge. The valence-band top is the perfect cell's highest level, moved by r²SCAN's step from its k-point to the true top, and the gap of 6.2 eV is DD-RSH-CAM's by our DFT code. DD-RSH-CAM's share of exact exchange falls from 100% at short range to 27% at long range, which is the inverse of the crystal's electronic permittivity, and is half way between at 0.3 Å.", "Only the nearest neighbours are listed, so longer bonds may be left out.", "In our tests on nine oxides of Zn, Cd or main-group metals, DD-RSH-CAM's gap was always wider than the measured one, by 0.7 eV on average. So this gap may be too wide, and levels may lie nearer one edge or both than is given.", "The remaining notes are on the crystal's structure and ground state.", "The gap in r²SCAN is typically 20 to 30% too narrow, by our tests."], "caution": "Some of these results are doubtful; see the notes after them.", "values": {"host_band_gap_eV": 6.25, "stable_charges": [1, -1], "further_charges_may_be_stable": true, "transition_levels": [{"charges": "+1/-1", "above_valence_band_eV": 5.58, "below_conduction_band_eV": 0.66}]}, "structure": {"cell": {"a": 2.809, "b": 9.342, "c": 6.931}, "sites": [["Mg", "4c", 0, 0.26, 0.25], ["Ge", "4a", 0, 0, 0], ["O", "4c", 0, 0.9169, 0.25], ["O", "8f", 0, 0.3691, 0.5599]], "relaxed_in": "r²SCAN", "starting_structure": "a calculated one from the Materials Project"}, "ground_state": {"method": "r²SCAN", "program": "our DFT code", "energy_above_hull_meV_per_atom": 140, "magnetic_order": "none"}, "notes_on_the_results": {"notes": ["As the Fermi level rises through the gap, the defect's charge goes from +1 to −1. (+1/−1) lies 5.58 eV above the valence-band top and 0.66 eV below the conduction-band bottom. It takes more than one electron at once (negative U), and there the charge 0 lies 0.40 eV higher.", "Counting from the valence-band top, the study from r²SCAN's energies, in HSE06's gap of 4.7 eV, has (+1/0) at 4.07 eV. That puts (+1/0) 0.66 eV below HSE06's conduction-band bottom. That study's energy at a charge of 0 isn't plain r²SCAN's, whose self-interaction tends to spread a carrier. The trapped electron's energy is taken from its orbital, as calculated in the same structure without that carrier. Not all of that study's levels are settled.", "At a charge of +1, it has 6 O at 1.97 Å, where Ge had 6 O at 1.91 Å. At a charge of −1, it has 6 O at 2.13 to 2.25 Å, where Ge had 6 O at 1.91 Å.", "With self-interaction taken out, the study in r²SCAN traps an electron 0.66 eV from the conduction-band bottom, at a charge of 0. Methods can differ by half an eV or more on such a carrier, even on one structure.", "No starting structure put a second electron into the first one's distortion, so a state with two may lie lower than any here, which would deepen its level or add one.", "The remaining notes are on the crystal's structure and ground state.", "The crystal lies 140 meV per atom above another structure of this formula, a measured one (COD 9000963) in space group C2/c."]}, "run_times": {"this_property": ["Our DFT code, r²SCAN DFPT permittivity and Born charges with their ground state (10 atoms, 120 k-points, further k-points of its own for the field's response): 8 s on 16 vCPUs (AMD EPYC).", "Our DFT code, RPA@r²SCAN dielectric matrix at one q-point with its ground state (10 atoms, 6 k-points, 816 empty bands, 150 eV screening cutoff): 11 s on 4 vCPUs (AMD EPYC).", "Our DFT code, DD-RSH-CAM single point (10 atoms, 81 k-points): 13 s on 16 vCPUs (AMD EPYC).", "Our DFT code, DD-RSH-CAM's screened stand-in single point with band energies (10 atoms, 81 k-points, bands at 4 k-points): 46 s on 16 vCPUs (AMD EPYC).", "Our DFT code, r²SCAN single point (10 atoms, 120 k-points): 8 s on 4 vCPUs (AMD EPYC).", "Our DFT code, HSE06 single point with band energies (10 atoms, 81 k-points, bands at 4 k-points): 24 s on 16 vCPUs (AMD EPYC).", "Our DFT code, r²SCAN single point with band energies (10 atoms, 300 k-points, bands at 4 k-points): 18 s on 4 vCPUs (AMD EPYC).", "Our DFT code, r²SCAN DFPT Γ-point phonons, permittivity and Born charges with their ground state (10 atoms, 120 k-points, further k-points of its own for the field's response): 12 s on 16 vCPUs (AMD EPYC).", "pydefect, finite-size charge corrections, 16 runs: 2 to 3 s each on 4 vCPUs (AMD EPYC), summing to 38 s.", "Its runs, timed or not, include those on the perfect crystal, and the semilocal search for the defect's structures."]}}